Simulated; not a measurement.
{"material": "amorphous Hf₅₅Zr₃₂Si₁₃ oxide", "family": "amorphous high-κ oxides", "design": {"base": "Hf", "second": "Si", "second_percent": 13, "third": "Zr", "third_percent": 32, "fourth": null, "fourth_percent": 0, "nitrogen": 0}, "nominal_atomic_percent": {"Hf": 18.33, "O": 66.67, "Si": 4.33, "Zr": 10.67}, "method": "One cell of this glass, which learned potentials quenched from the melt and DFT then relaxed. One cell's values scatter about the glass's. Springs kept the hot anions from pairing. So fast a quench leaves more disorder than a real glass has, and the composition may really crystallise or unmix. VASP then calculated the cells in r²SCAN+rVV10 at one k-point, without spin. A cell counts as relaxed if no force is over 0.15 eV/Å. A learned potential proposes how the ions follow a strain or a field, and directions in which it slides are pinned. That can leave one cell's modulus a fifth too high. The moduli are Voigt's averages, an upper bound. Neighbours are counted within 1.32 times the cation's usual distance to its three nearest anions, and their means are over the cations. The mean bond length averages each kind of bond's median. The formation energy is from the elements' crystals and molecules, whose runs had their own cutoff and k-meshes, with no correction. The electrons' responses are plain r²SCAN's. The spectrum is of independent electrons on a finer mesh, with the empty bands raised by HSE06's shift. Tauc's line is fitted where α is 30,000 to 200,000 per cm, and no gap is given where it ends well below the cells' lowest transitions. The index is at 633 nm, from ε∞ in a finite field, with that spectrum's dispersion.", "check_against_measurements": {"summary": "Against measurements on dense films and bulk glasses of oxides and oxynitrides, this method's mean error, and its root-mean-square error in a change, were: density 1% low and 5% (45 cases); Young's modulus 18% low and 21% (29 cases); index 1% high and 3% (34 cases); dielectric constant κ 3% low and 37% (76 cases); Tauc gap 13% low and 23% (31 cases, and 1 with no value). Over amorphous materials of all sorts, they were 1% high and 2% for 50 bond lengths, and 1% high and 13% for 53 coordination numbers. No formation energy or thermal conductivity was compared.", "properties": {"density": {"bar": "met", "least_change_taken_as_resolved": "12%"}, "Young's modulus": {"bar": "missed, with an error in a change of 21% (23% among films), against a bar of 11% and 64% for predicting no change", "least_change_taken_as_resolved": "26%"}, "refractive index": {"bar": "missed, with an error in a change of 4.1% among films, against a bar of 3.5% and 19% for predicting no change", "least_change_taken_as_resolved": "7%"}, "dielectric constant κ": {"bar": "missed, with an error in a change of 37% (45% among films), against a bar of 15% and 90% for predicting no change", "least_change_taken_as_resolved": "57%"}, "Tauc gap": {"bar": "missed, with an error in a change of 23%, against a bar of 9% and 39% for predicting no change", "least_change_taken_as_resolved": "26%"}, "mean bond length": {"bar": "missed, with an error in a change of 2.7% among films, against a bar of 2% and 22% for predicting no change", "least_change_taken_as_resolved": "4%"}, "mean coordination number": {"bar": "missed, with an error in a change of 13% (15% among films), against a bar of 10% and 69% for predicting no change", "least_change_taken_as_resolved": "17%"}}}, "known_limit": "In the comparison with measurements, five of nine films with much La or Zr had a calculated κ of 1.6 to 1.8 times the measured one, though two of LaLuO₃ had a third too little. So a rise in κ that comes from adding either may not be real.", "atoms_in_the_cell": {"Hf": 18, "O": 66, "Si": 5, "Zr": 10}, "density_g_per_cm3": 7.648, "youngs_modulus_gpa": 172.253, "mean_coordination": 6.394, "mean_bond_length_angstrom": 2.088, "formation_energy_ev_per_atom": -3.627, "bulk_modulus_gpa": 157.667, "shear_modulus_gpa": 65.351, "failures": [], "structure_from_the_learned_potential": {"cubic_cell_side_angstrom": 10.513, "positions_angstrom": {"Hf": [[8.639, 1.92, 1.217], [2.156, 1.524, 3.72], [0.011, 3.931, 3.184], [5.969, 9.118, 7.67], [3.867, 4.256, 4.215], [7.69, 10.392, 3.8], [4.024, 4.415, 9.904], [8.968, 7.228, 2.13], [4.628, 1.306, 1.667], [1.902, 6.503, 1.752], [9.397, 5.243, 6.656], [3.769, 8.424, 10.494], [6.596, 7.098, 4.86], [0.291, 0.341, 9.186], [7.286, 3.978, 3.897], [4.235, 1.172, 8.959], [9.409, 2.069, 5.682], [5.324, 6.206, 1.947]], "O": [[2.52, 1.802, 1.575], [0.125, 3.543, 6.893], [3.685, 8.188, 5.703], [4.477, 0.043, 7.183], [2.971, 0.064, 5.038], [2.955, 2.544, 5.658], [4.169, 8.325, 8.498], [6.166, 0.276, 9.38], [5.899, 0.212, 4.613], [9.703, 0.987, 7.48], [0.828, 10.238, 0.443], [7.46, 8.845, 5.239], [8.813, 8.39, 0.366], [9.519, 7.62, 4.106], [0.344, 2.086, 4.307], [8.769, 7.279, 7.011], [5.552, 4.339, 2.865], [5.702, 3.25, 5.252], [9.312, 4.101, 4.77], [2.496, 5.316, 8.532], [3.93, 10.468, 0.059], [9.46, 0.242, 2.211], [0.687, 8.808, 5.766], [2.161, 0.172, 8.314], [8.507, 5.902, 0.324], [8.459, 3.624, 2.301], [7.513, 5.327, 5.643], [7.861, 2.003, 4.259], [5.911, 7.354, 6.811], [0.983, 2.189, 9.728], [0.335, 6.094, 5.662], [1.45, 10.231, 3.056], [4.176, 2.168, 3.511], [4.938, 5.1, 8.175], [4.333, 10.185, 2.623], [8.065, 3.088, 7.019], [4.725, 2.557, 0.007], [7.922, 3.16, 10.114], [5.172, 7.617, 3.507], [8.762, 0.704, 10.041], [0.115, 2.731, 1.508], [0.229, 8.231, 1.925], [5.599, 8.133, 0.752], [7.748, 5.27, 8.517], [6.047, 5.002, 0.193], [9.286, 0.1, 5.026], [2.808, 5.102, 5.917], [9.999, 9.017, 8.476], [3.264, 2.894, 8.526], [2.9, 8.235, 1.774], [1.765, 7.355, 3.825], [7.347, 6.133, 3.064], [0.06, 5.715, 2.268], [2.21, 4.206, 0.526], [1.654, 7.25, 10.21], [5.065, 5.621, 5.388], [10.459, 5.975, 8.536], [6.83, 0.912, 1.683], [1.981, 7.517, 7.578], [5.738, 2.275, 7.705], [3.864, 6.238, 0.399], [7.594, 8.842, 2.453], [3.502, 5.718, 2.801], [7.11, 8.362, 9.105], [7.475, 10.419, 7.202], [1.981, 3.756, 3.462]], "Si": [[7.553, 4.777, 10.107], [1.443, 6.555, 8.768], [0.348, 9.853, 1.922], [0.467, 7.451, 4.792], [1.52, 2.726, 0.634]], "Zr": [[2.075, 3.683, 7.101], [8.859, 7.303, 9.129], [4.804, 1.389, 5.596], [6.282, 4.255, 6.974], [3.921, 6.534, 6.948], [3.396, 8.84, 3.689], [9.175, 9.264, 6.533], [7.676, 1.511, 8.422], [2.488, 9.399, 6.795], [7.139, 9.477, 0.458]]}}, "structure_relaxed_by_dft": {"cubic_cell_side_angstrom": 10.493, "positions_angstrom": {"Hf": [[8.623, 1.918, 1.218], [2.149, 1.521, 3.711], [10.493, 3.92, 3.181], [5.955, 9.104, 7.65], [3.853, 4.253, 4.204], [7.672, 10.372, 3.781], [4.019, 4.416, 9.895], [8.951, 7.201, 2.117], [4.629, 1.32, 1.67], [1.898, 6.473, 1.749], [9.372, 5.218, 6.651], [3.738, 8.416, 10.477], [6.595, 7.087, 4.855], [0.287, 0.343, 9.163], [7.264, 3.975, 3.885], [4.231, 1.18, 8.948], [9.386, 2.063, 5.665], [5.316, 6.208, 1.948]], "O": [[2.524, 1.806, 1.566], [0.121, 3.527, 6.869], [3.692, 8.182, 5.695], [4.468, 0.044, 7.177], [2.963, 0.068, 5.03], [2.941, 2.531, 5.652], [4.155, 8.313, 8.477], [6.165, 0.28, 9.361], [5.888, 0.209, 4.613], [9.697, 0.995, 7.459], [0.841, 10.213, 0.433], [7.439, 8.841, 5.238], [8.799, 8.374, 0.365], [9.489, 7.587, 4.113], [0.345, 2.085, 4.303], [8.747, 7.257, 6.99], [5.538, 4.32, 2.849], [5.695, 3.246, 5.234], [9.276, 4.086, 4.765], [2.493, 5.311, 8.516], [3.938, 10.452, 0.056], [9.437, 0.234, 2.198], [0.681, 8.787, 5.758], [2.162, 0.183, 8.304], [8.504, 5.885, 0.325], [8.449, 3.622, 2.294], [7.497, 5.323, 5.633], [7.846, 1.993, 4.224], [5.904, 7.337, 6.798], [0.962, 2.203, 9.698], [0.342, 6.064, 5.66], [1.446, 10.216, 3.051], [4.166, 2.164, 3.514], [4.929, 5.092, 8.166], [4.318, 10.174, 2.611], [8.049, 3.085, 6.998], [4.732, 2.564, 0.014], [7.91, 3.151, 10.099], [5.175, 7.613, 3.5], [8.765, 0.708, 10.022], [0.117, 2.707, 1.515], [0.222, 8.211, 1.928], [5.577, 8.116, 0.751], [7.723, 5.253, 8.499], [6.038, 5.002, 0.198], [9.268, 0.099, 5.005], [2.813, 5.081, 5.91], [9.98, 9.0, 8.46], [3.258, 2.895, 8.529], [2.894, 8.21, 1.775], [1.764, 7.334, 3.82], [7.325, 6.114, 3.052], [0.056, 5.696, 2.262], [2.199, 4.213, 0.53], [1.655, 7.247, 10.191], [5.063, 5.622, 5.367], [10.434, 5.958, 8.522], [6.822, 0.903, 1.688], [1.972, 7.509, 7.559], [5.728, 2.275, 7.695], [3.853, 6.235, 0.4], [7.575, 8.808, 2.451], [3.506, 5.715, 2.803], [7.082, 8.339, 9.093], [7.476, 10.39, 7.203], [1.977, 3.752, 3.444]], "Si": [[7.543, 4.767, 10.095], [1.436, 6.547, 8.749], [0.347, 9.832, 1.913], [0.468, 7.425, 4.788], [1.513, 2.726, 0.629]], "Zr": [[2.064, 3.666, 7.1], [8.838, 7.298, 9.106], [4.792, 1.393, 5.586], [6.269, 4.249, 6.963], [3.914, 6.521, 6.934], [3.403, 8.822, 3.68], [9.162, 9.238, 6.502], [7.67, 1.508, 8.409], [2.493, 9.388, 6.789], [7.113, 9.448, 0.46]]}}, "run_times": ["melt and quench on the learned potential PET-MAD-S 1.6 (with VASP's single points, to correct its pressure), 6 runs (99 to 102 atoms): 4,704 to 10,999 s each on 4 vCPUs (AMD EPYC, Intel Xeon).", "r²SCAN+rVV10 relaxation in VASP, 6 runs (99 to 102 atoms): 292 to 519 s each on 16 vCPUs (AMD EPYC, Intel Xeon).", "r²SCAN response to a field in VASP, 4 runs (99 to 102 atoms): 1,040 to 1,951 s each on 16 vCPUs (AMD EPYC, Intel Xeon).", "r²SCAN+rVV10 force constants in VASP, 4 runs (99 to 102 atoms): 507 to 998 s each on 16 vCPUs (AMD EPYC, Intel Xeon).", "r²SCAN+rVV10 elastic constants in VASP, 6 runs (99 to 102 atoms): 898 to 3,367 s each on 16 vCPUs (AMD EPYC, Intel Xeon).", "HSE06 levels in VASP, 4 runs (99 to 102 atoms): 183 to 456 s each on 16 vCPUs (AMD EPYC, Intel Xeon).", "r²SCAN optical spectrum in VASP, 4 runs (99 to 102 atoms): 584 to 1,061 s each on 16 vCPUs (AMD EPYC, Intel Xeon)."]}